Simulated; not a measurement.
{"formula": "Cs2HgSn3Br8", "space_group": "R3m", "property": "Bader charges", "method": {"name": "r²SCAN+rVV10, with Bader's analysis of the density", "program": "our DFT code", "known_error": "In our tests on over 100 crystals, our DFT code's and VASP's mean charges of an element differed by 0.01 e in the median, and by about 0.3 e at most, in perchlorates, where our DFT code's match a calculation with all the electrons."}, "notes": ["Sites are numbered by element in the order of the structure's list, and are given only where an element's atoms differ by 0.05 e or more.", "A Bader charge is not an oxidation state: in a salt it's usually smaller, and in an alloy it also counts how the atoms share the space.", "Our own script averages the atoms' charges, and gives any maximum of the density on a bond between two like atoms of a non-metal or metalloid to those atoms.", "The values leave out spin–orbit coupling.", "The remaining notes are on the crystal's structure and ground state.", "The gap of a halide in r²SCAN+rVV10 is typically 25 to 35% too narrow, by our tests."], "structure": {"cell": {"a": 8.62, "c": 27.278}, "sites": [["Cs", "3a", 0, 0, 0], ["Cs", "3a", 0, 0, 0.3574], ["Hg", "3a", 0, 0, 0.6462], ["Sn", "9b", 0.1638, 0.8362, 0.8352], ["Br", "3a", 0, 0, 0.2308], ["Br", "3a", 0, 0, 0.773], ["Br", "9b", 0.1561, 0.8439, 0.1037], ["Br", "9b", 0.1743, 0.8257, 0.5634]], "relaxed_in": "r²SCAN+rVV10", "starting_structure": "a calculated one from the Alexandria database"}, "values": {"mean_charges_e": {"Cs": 0.86, "Hg": -0.03, "Sn": 1.2, "Br": -0.66}, "charges_of_unlike_sites_e": {"Br1": -0.66, "Br2": -0.61, "Br3": -0.69, "Br4": -0.64}, "mean_basin_volumes_Å3": {"Cs": 40.6, "Hg": 47.5, "Sn": 23.7, "Br": 41.9}}, "ground_state": {"method": "r²SCAN+rVV10", "program": "our DFT code", "energy_above_hull_meV_per_atom": 137, "magnetic_order": "none"}, "notes_on_the_results": {"notes": ["The basins leave out 9% of the cell, where the density is under 0.001 electrons per bohr³."]}, "run_times": {"this_property": ["Our DFT code, r²SCAN+rVV10 single point with Bader charges (14 atoms, 108 k-points): 16 s on 16 vCPUs (AMD EPYC)."]}}